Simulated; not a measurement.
{"formula": "RbLiThS3", "space_group": "Cmcm", "property": "refractive index and optical absorption", "method": {"name": "r²SCAN+rVV10 by independent particles, moved to HSE06's gap, without excitons, local fields, phonons or spin–orbit coupling", "program": "dft", "known_error": "In our tests on 54 crystals with direct gaps over 1.2 eV, it missed the refractive index measured below the gap by 3% on average, while Abbe numbers were about a quarter too high, and absorption near the edge was often only half the measured."}, "notes": ["The onsets share the error of HSE06's gap. In our tests on 150 semiconductors to which it gave 1 to 4 eV, HSE06 missed the measured gap by 0.3 eV on average, and was up to about 1 eV too narrow in ionic ones.", "Coordinates of k are in the reciprocal axes of the conventional cell.", "The remaining notes are on the crystal's structure and ground state.", "The gap in r²SCAN+rVV10 is typically 20 to 30% too narrow, by our tests."], "structure": {"cell": {"a": 4.193, "b": 14.026, "c": 10.802}, "sites": [["Rb", "4c", 0, 0.2603, 0.25], ["Li", "4c", 0, 0.5389, 0.25], ["Th", "4a", 0, 0, 0], ["S", "4c", 0, 0.9479, 0.25], ["S", "8f", 0, 0.3765, 0.5569]], "relaxed_in": "r²SCAN+rVV10", "starting_structure": "a calculated one from the Open Quantum Materials Database"}, "values": {"refractive_index_at_long_wavelengths": 2.15, "electronic_permittivity": 4.64, "refractive_index_at_589_nm": 2.25, "refractive_index_at_589_nm_by_polarisation": {"along a": 2.33, "along b": 2.14, "along c": 2.27}, "birefringence_at_long_wavelengths": 0.162, "birefringence_at_589_nm": 0.194, "abbe_number": 16, "onset_of_direct_absorption_at_1_per_μm_eV": 4.02, "onset_above_band_gap_eV": 0.27, "onset_of_direct_absorption_at_10_per_μm_eV": 4.25, "direct_absorption_at_589_nm_per_μm": 0, "efficiency_of_an_ideal_solar_cell_0.5_μm_thick_by_direct_absorption_percent": 0.0}, "ground_state": {"method": "r²SCAN+rVV10", "program": "dft", "energy_above_hull_meV_per_atom": 0, "magnetic_order": "none"}, "notes_on_the_results": {"notes": ["Every transition is moved up by 0.50 eV, which makes the least direct gap 3.75 eV, as in HSE06. That is also its band gap.", "The transition across r²SCAN+rVV10's least direct gap, at the zone-boundary point k = (0, 1, 0), is forbidden or nearly so: its Kane energy 2|p|²/m is under 0.01 eV. The first transition at that point whose mean Kane energy is 1 eV or more lies 0.29 eV higher.", "The polarisations' onsets lie close together: their spread, from where one reaches 1 per μm to where all do, is 0.08 eV.", "Up to 11 eV, the mean ε₂, smoothed by 0.1 eV, has peaks of 8.9 at 5.0 eV and 6.0 at 8.1 eV."]}, "run_times": {"this_property": ["HSE06 single point with band energies (12 atoms, 24 k-points, bands at 9 k-points): 30 s on 16 vCPUs (Intel Xeon).", "r²SCAN+rVV10 single point with independent-particle optics (12 atoms, 81 k-points, 124 bands, k·p interpolation between the k-points): 1.7 min on 4 vCPUs (Intel Xeon).", "r²SCAN+rVV10 single point with independent-particle optics (12 atoms, 81 k-points, 1 k-point for the optics, 50 empty bands): 43 s on 4 vCPUs (Intel Xeon).", "Together these used 18 vCPU-minutes."]}}